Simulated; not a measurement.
{"formula": "BaCuGa", "space_group": "P2_13", "property": "orbital make-up of the electronic states", "method": {"name": "r²SCAN, with Löwdin's projections of the states", "program": "our DFT code", "known_error": "In our tests on 61 crystals, our DFT code and VASP agreed within 0.05 eV on a centre and 1 point on a share nine times in ten, but another choice of orbitals often changes a share by 10 to 60% of itself, and typically moves a centre by 0.1 eV, or by 0.3 for an early metal's d and 0.7 for a metal's p."}, "notes": ["Our DFT code projects the states on free atoms' orbitals, made orthogonal by Löwdin's method, and our own script averages over energy, so counts and shares are approximate.", "A shell's centre is the mean energy of the middle 80% of its filled states, over all its element's atoms, and its marks are the means around their 10% and 90% points. Its count includes its share of the bonds, so a formally empty shell has one too.", "Energies are from the Fermi level, and states are counted down to −12 eV, or −17 for Ba 5p, Ga 4s and Ga 4p. A shell may have gaps between its marks, so its centre is a mean and needn't be a level. Weight in a distant band can pull a mark far out, and the centre too.", "Densities of states are of both spins, and are converged to about 5%, except beside narrow peaks and in dips. Those at the Fermi level are averaged over about 0.1 eV, so beside a steep edge they take in its tail.", "The rest of the states lies in shells that aren't named, such as most elements' outer s, or in no orbital, as between the atoms. Most metals' empty p shells aren't projected on, so their neighbours' counts and shares take in part of that weight.", "The empty d shell of Ba is projected on for the shares, and not for the counts.", "The d shell of Ba is wide enough to take in part of the neighbours' states, so its weight at the Fermi level can be too high.", "These states are calculated without spin–orbit coupling, which would split Ba 5p."], "structure": {"cell": {"a": 6.752}, "sites": [["Ba", "4a", 0.1063, 0.1063, 0.1063], ["Cu", "4a", 0.8413, 0.8413, 0.8413], ["Ga", "4a", 0.4045, 0.4045, 0.4045]], "relaxed_in": "r²SCAN", "starting_structure": "a calculated one from the Alexandria database"}, "values": {"filled_shells": {"Ba 5p": {"electrons_per_atom": 6.0, "centre_eV": -13.87, "lower_mark_eV": -14.2, "upper_mark_eV": -13.5}, "Cu 3d": {"electrons_per_atom": 9.7, "centre_eV": -3.11, "lower_mark_eV": -3.5, "upper_mark_eV": -2.8}, "Ga 4s": {"electrons_per_atom": 1.6, "centre_eV": -6.0, "lower_mark_eV": -7.2, "upper_mark_eV": -1.9}, "Ga 4p": {"electrons_per_atom": 2.9, "centre_eV": -1.7, "lower_mark_eV": -4.9, "upper_mark_eV": -0.3}}, "states_at_the_fermi_level_per_eV_per_atom": 0.24, "mean_states_per_eV_per_atom_in_ranges_from_the_fermi_level": {"−1.5 to 0 eV": 0.58, "−0.3 to 0 eV": 0.53, "0 to 0.3 eV": 0.14, "0 to 1.5 eV": 0.6}, "shares_at_the_fermi_level_percent": {"Ba 5d": 42, "Ga 4p": 41, "Cu 3d": 6, "Ga 4s": 2, "the rest": 9}, "states_at_the_fermi_level_per_eV_per_atom_of_its_element": {"Ba 5d": 0.3, "Cu 3d": 0.04, "Ga 4s": 0.014, "Ga 4p": 0.29}}, "ground_state": {"method": "r²SCAN", "program": "our DFT code", "energy_above_hull_meV_per_atom": 0, "magnetic_order": "none"}, "notes_on_the_results": {"notes": ["Within 1.5 eV of the Fermi level the density of states, per eV and atom and averaged over about 0.1 eV, is highest (0.92) at +1.05 eV. Within 1.5 eV of the Fermi level it is lowest (0.14) at +0.15 eV."]}, "run_times": {"this_property": ["Our DFT code, r²SCAN single point with density of states, 2 runs (12 atoms, 6×6×6 k-mesh, 10×10×10 k-mesh for the density of states): 34 to 37 s each on 16 vCPUs (AMD EPYC).", "Of these, the runs added for the analysis of the shells (methods run: r²SCAN) used 9.9 vCPU-minutes.", "Of these, the runs added for the analysis of the Fermi level (methods run: r²SCAN) used 9.1 vCPU-minutes.", "A calculation may also rest on runs that weren't added for it."]}}